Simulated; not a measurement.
{"formula": "TiSe", "space_group": "Pnma", "property": "vacancy", "of": {"defect": "Ti vacancy", "charge": 0}, "method": {"name": "r²SCAN supercell, relaxed in a fixed cell", "program": "dft", "known_error": "In 25 pure metals the vacancy's energy was 0.3 eV from the measured one on average and up to 1.1 eV off; no alloy or metallic compound was checked, and of magnetic compounds only two oxides, whose O vacancies were 0.3 and 0.9 eV too high."}, "notes": ["The remaining notes are on the crystal's structure and ground state.", "A real form can lie above another if it is made at high pressure or temperature. DFT can also misrank two forms, as r²SCAN puts rutile above anatase, and hcp Co above bcc."], "caution": "The crystal's structure or ground state is in some doubt; see the notes after the results.", "structure": {"cell": {"a": 6.464, "b": 3.492, "c": 6.232}, "sites": [["Ti", "4c", 0.0057, 0.25, 0.192], ["Se", "4c", 0.217, 0.25, 0.5832]], "relaxed_in": "r²SCAN", "starting_structure": "a measured one from the Crystallography Open Database"}, "values": {"formation_energy_with_its_atom_put_in_its_element_eV": null, "element_as": null, "change_of_net_moment_muB": null}, "ground_state": {"method": "r²SCAN", "program": "dft", "energy_above_hull_meV_per_atom": 13, "magnetic_order": "antiferromagnetic"}, "notes_on_the_results": {"notes": ["Its energy isn't settled. It changes the moments of atoms over 5.0 Å away by up to 0.9 μB, so the supercell has left the crystal's magnetic state. In a supercell of 48 atoms that repeats every 9.6 Å, the calculation gave 0.93 eV for the vacancy, against ω-Ti (space group P6/mmm, lower in r²SCAN than its usual form). The cell's net moment changed by 2.00 μB. A lone vacancy's energy in this crystal may be very different, so nothing here counts as a value. A learned potential (PET-OMat) gave DFT its first guess.", "The remaining notes are on the crystal's structure and ground state.", "The crystal lies 13 meV per atom above another structure of this formula, one built by analogy with a form of TiS, in space group P-6m2.", "DFT often gives a metal weak moments that the real one lacks, so this one's may not be real."]}, "run_times": {"this_property": ["The learned potential PET-OMat, relaxations of a supercell with a vacancy (47 atoms, 1 defect position): 20 s on 16 vCPUs (AMD EPYC).", "r²SCAN relaxation in a fixed cell, with its SCF unconverged, 2 runs (24 k-points, spin-polarised): 20 min (47 atoms) and 21 min (48 atoms) on 16 vCPUs (AMD EPYC).", "r²SCAN relaxation in a fixed cell, 2 runs (24 k-points, spin-polarised): 62 min (47 atoms, 5 steps) and 67 min (48 atoms, 4 steps) on 32 vCPUs (AMD EPYC).", "r²SCAN single point, 2 runs (spin-polarised): 43 s (8 atoms, 1,050 k-points) and 4.6 min (47 atoms, 24 k-points) on 16 vCPUs (AMD EPYC).", "r²SCAN single point (8 atoms, 144 k-points, spin-polarised): 21 s on 4 vCPUs (AMD EPYC).", "r²SCAN single point, 2 runs (175 k-points, spin-polarised): 6.6 min (47 atoms) and 6.9 min (48 atoms) on 32 vCPUs (AMD EPYC).", "Together these used 88 vCPU-hours.", "Its runs, timed or not, include those on the perfect crystal, but not any shared ones behind its element's energy."]}}